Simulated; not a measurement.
{"material": "amorphous Ti₇₇Nb₁₆Ta₇ oxide", "family": "optical oxide films and glasses", "design": {"base": "Ti", "second": "Ta", "second_percent": 7, "third": "Nb", "third_percent": 16, "fourth": null, "fourth_percent": 0}, "nominal_atomic_percent": {"Nb": 5.14, "O": 67.9, "Ta": 2.25, "Ti": 24.72}, "method": "The learned potential PET-MAD-S 1.6 cooled 6 melts of about 102 atoms (starting temperature 2900 to 3400 K) at 63 to 74 K/ps, with its pressure corrected to DFT's, to 45% of their starting temperature, and then to 300 K in a few ps. r²SCAN+rVV10 then relaxed each glass's atoms and volume at 0 K. Springs kept the hot anions from pairing. So fast a quench leaves more disorder than a real glass has, and the composition may really crystallise or unmix. VASP then calculated the cells in r²SCAN+rVV10 at one k-point, without spin. A cell counts as relaxed if no force is over 0.15 eV/Å. A learned potential proposes how the ions follow a strain or a field, and directions in which it slides are pinned. That can leave one cell's modulus a fifth too high. The moduli are Voigt's averages, an upper bound. Neighbours are counted within 1.32 times the cation's usual distance to its three nearest anions, and their means are over the cations. The mean bond length averages each kind of bond's median. The formation energy is from the elements' crystals and molecules, whose runs had their own cutoff and k-meshes, with no correction. The electrons' responses are plain r²SCAN's. The spectrum is of independent electrons on a finer mesh, with the empty bands raised by HSE06's shift. Tauc's line is fitted where α is 30,000 to 200,000 per cm, and no gap is given where it ends well below the cells' lowest transitions. The index is at 633 nm, from ε∞ in a finite field, with that spectrum's dispersion.", "check_against_measurements": {"summary": "Against measurements on dense films and bulk glasses of oxides and oxynitrides, this method's mean error, and its root-mean-square error in a change, were: density 1% low and 5% (45 cases); Young's modulus 18% low and 21% (29 cases); index 1% high and 3% (34 cases); dielectric constant κ 3% low and 37% (76 cases); Tauc gap 13% low and 23% (31 cases, and 1 with no value). Over amorphous materials of all sorts, they were 1% high and 2% for 50 bond lengths, and 1% high and 13% for 53 coordination numbers. No formation energy or thermal conductivity was compared.", "properties": {"density": {"bar": "met", "least_change_taken_as_resolved": "12%"}, "Young's modulus": {"bar": "missed, with an error in a change of 21% (23% among films), against a bar of 11% and 64% for predicting no change", "least_change_taken_as_resolved": "26%"}, "refractive index": {"bar": "missed, with an error in a change of 4.1% among films, against a bar of 3.5% and 19% for predicting no change", "least_change_taken_as_resolved": "7%"}, "dielectric constant κ": {"bar": "missed, with an error in a change of 37% (45% among films), against a bar of 15% and 90% for predicting no change", "least_change_taken_as_resolved": "57%"}, "Tauc gap": {"bar": "missed, with an error in a change of 23%, against a bar of 9% and 39% for predicting no change", "least_change_taken_as_resolved": "26%"}, "mean bond length": {"bar": "missed, with an error in a change of 2.7% among films, against a bar of 2% and 22% for predicting no change", "least_change_taken_as_resolved": "4%"}, "mean coordination number": {"bar": "missed, with an error in a change of 13% (15% among films), against a bar of 10% and 69% for predicting no change", "least_change_taken_as_resolved": "17%"}}}, "density_g_per_cm3": {"mean": 4.4, "standard_error": 0.064, "cells": 6}, "youngs_modulus_gpa": {"mean": 113.364, "standard_error": 5.67, "cells": 6}, "refractive_index": {"mean": 2.35, "standard_error": 0.018, "cells": 4}, "static_dielectric_constant": {"mean": 29.347, "standard_error": 2.17, "cells": 4}, "tauc_gap_ev": {"mean": 4.074, "standard_error": 0.023, "cells": 4}, "mean_coordination": {"mean": 5.648, "standard_error": 0.04, "cells": 6}, "mean_bond_length_angstrom": {"mean": 1.951, "standard_error": 0.007, "cells": 6}, "formation_energy_ev_per_atom": {"mean": -3.183, "standard_error": 0.006, "cells": 6}, "reuss_lower_bound_on_youngs_modulus_gpa": 105.256, "neighbours": {"Nb": {"O": {"number": 6.125, "median_distance_angstrom": 2.005}}, "O": {"Nb": {"number": 0.472, "median_distance_angstrom": 2.005}, "Ta": {"number": 0.2, "median_distance_angstrom": 1.992}, "Ti": {"number": 1.995, "median_distance_angstrom": 1.934}}, "Ta": {"O": {"number": 5.929, "median_distance_angstrom": 1.992}}, "Ti": {"O": {"number": 5.52, "median_distance_angstrom": 1.934}}}, "spectrum": {"note": "Near and below the gap it includes the defect states that so fast a quench leaves.", "photon_energy_ev": [3.1, 3.6, 4.1, 4.6, 5.1, 5.6, 6.1, 6.6, 7.1], "epsilon_2": [0.0, 0.0, 0.055, 1.498, 4.864, 6.894, 7.147, 6.53, 5.88]}, "notes_on_the_results": {"remarks": ["HSE06's highest filled and lowest empty levels at Γ, which may be a defect's, lie 4.07, 4.10, 4.25, 3.90 eV apart in the cells. It puts the six levels on each side of the gap 1.16 eV further apart, on average, than r²SCAN does.", "Tauc's line is fitted to the cells' mean r²SCAN spectrum of independent electrons, raised by that much, where α is 30,000 to 200,000 cm⁻¹. α first reaches 10,000 cm⁻¹ at 4.20 eV and 100,000 cm⁻¹ at 4.60 eV.", "The cells' own indices are 2.374, 2.383, 2.304, 2.339, and those cells' mean density is 4.339 g/cm³."]}, "run_times": ["melt and quench on the learned potential PET-MAD-S 1.6 (with VASP's single points, to correct its pressure), 6 runs (96 to 103 atoms): 6,161 to 8,961 s each on 4 vCPUs (AMD EPYC).", "r²SCAN+rVV10 relaxation in VASP, 6 runs (96 to 103 atoms): 863 to 6,653 s each on 16 vCPUs (AMD EPYC, Intel Xeon).", "r²SCAN response to a field in VASP, 4 runs (96 to 103 atoms): 1,338 to 2,291 s each on 16 vCPUs (AMD EPYC, Intel Xeon).", "r²SCAN+rVV10 force constants in VASP, 4 runs (96 to 103 atoms): 656 to 1,496 s each on 16 vCPUs (AMD EPYC, Intel Xeon).", "r²SCAN+rVV10 elastic constants in VASP, 6 runs (96 to 103 atoms): 1,145 to 3,691 s each on 16 vCPUs (AMD EPYC, Intel Xeon).", "HSE06 levels in VASP, 4 runs (96 to 103 atoms): 210 to 560 s each on 16 vCPUs (AMD EPYC).", "r²SCAN optical spectrum in VASP, 4 runs (96 to 103 atoms): 704 to 944 s each on 16 vCPUs (AMD EPYC, Intel Xeon)."]}